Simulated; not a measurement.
{"formula": "SrPdAl2", "space_group": "Cmcm", "property": "orbital make-up of the electronic states", "method": {"name": "r²SCAN, with Löwdin's projections of the states", "program": "our DFT code", "known_error": "In our tests on 61 crystals, our DFT code and VASP agreed within 0.05 eV on a centre and 1 point on a share nine times in ten, but another choice of orbitals often changes a share by 10 to 60% of itself, and typically moves a centre by 0.1 eV, or by 0.3 for an early metal's d and 0.7 for a metal's p."}, "notes": ["Our DFT code projects the states on free atoms' orbitals, made orthogonal by Löwdin's method, and our own script averages over energy, so counts and shares are approximate.", "A shell's centre is the mean energy of the middle 80% of its filled states, over all its element's atoms, and its marks are the means around their 10% and 90% points. Its count includes its share of the bonds, so a formally empty shell has one too.", "Energies are from the Fermi level, and states are counted down to −12 eV, or −17 for Al 3p. A shell may have gaps between its marks, so its centre is a mean and needn't be a level. Weight in a distant band can pull a mark far out, and the centre too.", "Densities of states are of both spins, and are converged to about 5%, except beside narrow peaks and in dips. Those at the Fermi level are averaged over about 0.1 eV, so beside a steep edge they take in its tail.", "The rest of the states lies in shells that aren't named, such as most elements' outer s, or in no orbital, as between the atoms. Most metals' empty p shells aren't projected on, so their neighbours' counts and shares take in part of that weight.", "The empty d shell of Sr is projected on for the shares, and not for the counts.", "The d shell of Sr is wide enough to take in part of the neighbours' states, so its weight at the Fermi level can be too high."], "values": {"filled_shells": {"Pd 4d": {"electrons_per_atom": 9.4, "centre_eV": -3.88, "lower_mark_eV": -5.1, "upper_mark_eV": -2.6}, "Al 3p": {"electrons_per_atom": 2.5, "centre_eV": -2.57, "lower_mark_eV": -6.2, "upper_mark_eV": -0.4}}, "states_at_the_fermi_level_per_eV_per_atom": 0.42, "mean_states_per_eV_per_atom_in_ranges_from_the_fermi_level": {"−1.5 to 0 eV": 0.49, "−0.3 to 0 eV": 0.4, "0 to 0.3 eV": 0.42, "0 to 1.5 eV": 0.34}, "shares_at_the_fermi_level_percent": {"Al 3p": 51, "Sr 4d": 27, "Pd 4d": 8, "the rest": 13}, "states_at_the_fermi_level_per_eV_per_atom_of_its_element": {"Sr 4d": 0.45, "Pd 4d": 0.14, "Al 3p": 0.43}}, "structure": {"cell": {"a": 4.25, "b": 11.414, "c": 7.428}, "sites": [["Sr", "4c", 0, 0.0457, 0.25], ["Pd", "4c", 0, 0.7764, 0.25], ["Al", "8f", 0, 0.3179, 0.0619]], "relaxed_in": "r²SCAN", "starting_structure": "a calculated one from the Alexandria database"}, "ground_state": {"method": "r²SCAN", "program": "our DFT code", "energy_above_hull_meV_per_atom": 0, "magnetic_order": "none"}, "notes_on_the_results": {"notes": ["Within 1.5 eV of the Fermi level the density of states, per eV and atom and averaged over about 0.1 eV, is highest (0.64) at −0.95 eV. It stays above half of that from −2.28 to +0.83 eV, which reaches beyond those 1.5 eV. Within 1.5 eV of the Fermi level it is lowest (0.24) at +1.20 eV."]}, "run_times": {"this_property": ["Our DFT code, r²SCAN single point with density of states, 2 runs (8 atoms, 405 k-points, 2,601-point k-mesh for the density of states): 16 to 20 s each on 16 vCPUs (AMD EPYC).", "Of these, the runs added for the analysis of the shells (methods run: r²SCAN) used 4.3 vCPU-minutes.", "Of these, the runs added for the analysis of the Fermi level (methods run: r²SCAN) used 5.3 vCPU-minutes.", "A calculation may also rest on runs that weren't added for it."]}}